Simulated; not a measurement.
{"series": "W((CH3)3CN)* → W(CH3C(CH2)(CH3)N)* + H*, on the clean faces of conductors", "what_changes": "the face", "about": "These values are gathered from the members' own records, and the series may have further members that aren't given here. A pair of members is compared in the methods that have both. The methods disagree on it if two put it in opposite orders, each by more than any stated margin, and it's otherwise too close to tell if one is within that margin. Signs are counted likewise. A percentage is null where the mean size is within the margin. Agreement between methods doesn't show that they're right.", "quantities": [{"quantity": "the reaction's energy, in eV", "methods_and_checks": ["Plane-wave PAW DFT. rev-vdW-DF2 made the structures and vibrations, from starts that learned potentials proposed, and r²SCAN+rVV10, optB88-vdW and RPBE are single points on those structures. optB88-vdW is close kin to rev-vdW-DF2, so their agreement shows little, and RPBE has no dispersion, so it binds large fragments too weakly. A star marks what is adsorbed. Each fragment is alone in its cell on a clean face, where a film that grows is crowded and rough. Energies are electronic, with no zero-point energy unless they say so. Against 9 binding energies of H, O and small molecules on Ru, Rh and Ir, derived from measurements, the mean absolute error was 0.33 eV (29% of the mean size) in rev-vdW-DF2, 0.49 (43%) in r²SCAN+rVV10, 0.33 (29%) in optB88-vdW and 0.29 (25%) in RPBE. In rev-vdW-DF2, all of them were too strong. RPBE's error is mostly that of NH₃ and two alkanes, which it binds too weakly or not at all. In rev-vdW-DF2, 7 differences between them of over 0.2 eV (0.61 on average) were 25% off, and 100% had the right sign. So rev-vdW-DF2 missed our pass mark (0.2 eV and 25%, with differences under 50% off and 85% right in sign). Trends between faces are barely tested. No measured case had a halogen, a precursor or a large ligand, or was on Mo or a compound. In all 26 whole reactions that were checked against tabulated enthalpies (of metal halides, carbonyls and RuO₄), all four methods put the way from the gaseous precursor to the film too far uphill, by a mean 1.6 to 1.9 eV a molecule (47% to 57% of the mean size). Their spread doesn't show this error, and how it's shared among the steps is unknown."], "members": [{"member": "W(110)", "note": "W((CH3)3CN)* has a ligand that touches its W only by another atom than the usual N, which is 3.53 Å away. W((CH3)3CN)* is 0.68 eV higher in rev-vdW-DF2 in the lowest pose found with no bond past the usual limit.", "rev-vdW-DF2": -0.2, "r²SCAN+rVV10": -0.3, "optB88-vdW": -0.15, "RPBE": -0.17}, {"member": "tetragonal WSi₂(112)", "rev-vdW-DF2": -0.15, "r²SCAN+rVV10": -0.2, "optB88-vdW": -0.15, "RPBE": 0.26}], "agreement": {"margin": 0.05, "all methods but RPBE": {"on_each_member's_sign": {"agree": 2, "disagree": 0}, "on_each_pair's_order": {"agree": 0, "disagree": 0, "too_close_to_tell": 1}}, "all methods": {"on_each_member's_sign": {"agree": 1, "disagree": 1}, "on_each_pair's_order": {"agree": 0, "disagree": 0, "too_close_to_tell": 1}}, "r²SCAN+rVV10 against rev-vdW-DF2": {"on_each_member's_sign": {"agree": 2, "disagree": 0}, "on_each_pair's_order": {"agree": 0, "disagree": 0, "too_close_to_tell": 1}, "mean_difference": -0.075, "mean_absolute_difference_as_percent_of_the_mean_size": 42.9, "mean_absolute_difference_in_changes_between_members_as_percent_of_their_mean_size": 100.0}, "optB88-vdW against rev-vdW-DF2": {"on_each_member's_sign": {"agree": 2, "disagree": 0}, "on_each_pair's_order": {"agree": 0, "disagree": 0, "too_close_to_tell": 1}, "mean_difference": 0.025, "mean_absolute_difference_as_percent_of_the_mean_size": 14.3, "mean_absolute_difference_in_changes_between_members_as_percent_of_their_mean_size": 100.0}, "RPBE against rev-vdW-DF2": {"on_each_member's_sign": {"agree": 1, "disagree": 1}, "on_each_pair's_order": {"agree": 0, "disagree": 0, "too_close_to_tell": 1}, "mean_difference": 0.22, "mean_absolute_difference_as_percent_of_the_mean_size": 125.7, "mean_absolute_difference_in_changes_between_members_as_percent_of_their_mean_size": 760.0}}}, {"quantity": "the barrier, as the rise from the reactants to the highest of them, the top and the products, in eV", "methods_and_checks": ["Plane-wave PAW DFT. rev-vdW-DF2 made the structures and vibrations, from starts that learned potentials proposed, and r²SCAN+rVV10, optB88-vdW and RPBE are single points on those structures. optB88-vdW is close kin to rev-vdW-DF2, so their agreement shows little, and RPBE has no dispersion, so it binds large fragments too weakly. A star marks what is adsorbed. Each fragment is alone in its cell on a clean face, where a film that grows is crowded and rough. Energies are electronic, with no zero-point energy unless they say so. Against 15 barriers of small molecules on Ru, Rh, Ir and NiAl, derived from measurements (three are those of functionals that match molecular beams, one of them RPBE), the mean absolute error was 0.41 eV (46% of the mean size) in rev-vdW-DF2, 0.50 (55%) in r²SCAN+rVV10, 0.35 (39%) in optB88-vdW and 0.16 (18%) in RPBE. On average rev-vdW-DF2 put the 7 from the gas 0.56 eV (77%) too low, the 5 splittings on the surface 0.29 eV (31%) too low and the 3 recombinations 0.28 eV (22%) too high. In rev-vdW-DF2, 29 differences between them of over 0.2 eV (0.87 on average) were 58% off, and 86% had the right sign. So rev-vdW-DF2 missed our pass mark (0.2 eV and 25%, with differences under 50% off and 85% right in sign). RPBE met it. Trends between faces are barely tested. No measured case had a halogen, a precursor or a large ligand, or was on Mo or a silicide. In all 26 whole reactions that were checked against tabulated enthalpies (of metal halides, carbonyls and RuO₄), all four methods put the way from the gaseous precursor to the film too far uphill, by a mean 1.6 to 1.9 eV a molecule (47% to 57% of the mean size). Their spread doesn't show this error, and how it's shared among the steps is unknown."], "members": [{"member": "W(110)", "note": "W((CH3)3CN)* has a ligand that touches its W only by another atom than the usual N, which is 3.53 Å away. W((CH3)3CN)* is 0.68 eV higher in rev-vdW-DF2 in the lowest pose found with no bond past the usual limit. ", "rev-vdW-DF2": 0.68, "r²SCAN+rVV10": 0.7, "optB88-vdW": 0.75, "RPBE": 0.72}, {"member": "tetragonal WSi₂(112)", "rev-vdW-DF2": 1.87, "r²SCAN+rVV10": 1.93, "optB88-vdW": 1.97, "RPBE": 2.31}], "agreement": {"margin": 0.05, "all methods but RPBE": {"on_each_member's_sign": {"agree": 2, "disagree": 0}, "on_each_pair's_order": {"agree": 1, "disagree": 0}}, "all methods": {"on_each_member's_sign": {"agree": 2, "disagree": 0}, "on_each_pair's_order": {"agree": 1, "disagree": 0}}, "r²SCAN+rVV10 against rev-vdW-DF2": {"on_each_member's_sign": {"agree": 2, "disagree": 0}, "on_each_pair's_order": {"agree": 1, "disagree": 0}, "mean_difference": 0.04, "mean_absolute_difference_as_percent_of_the_mean_size": 3.1, "mean_absolute_difference_in_changes_between_members_as_percent_of_their_mean_size": 3.4}, "optB88-vdW against rev-vdW-DF2": {"on_each_member's_sign": {"agree": 2, "disagree": 0}, "on_each_pair's_order": {"agree": 1, "disagree": 0}, "mean_difference": 0.085, "mean_absolute_difference_as_percent_of_the_mean_size": 6.7, "mean_absolute_difference_in_changes_between_members_as_percent_of_their_mean_size": 2.5}, "RPBE against rev-vdW-DF2": {"on_each_member's_sign": {"agree": 2, "disagree": 0}, "on_each_pair's_order": {"agree": 1, "disagree": 0}, "mean_difference": 0.24, "mean_absolute_difference_as_percent_of_the_mean_size": 18.8, "mean_absolute_difference_in_changes_between_members_as_percent_of_their_mean_size": 33.6}}}]}